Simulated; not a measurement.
{"formula": "La3Ag2Ga4", "space_group": "C2/m", "property": "orbital make-up of the electronic states", "method": {"name": "r²SCAN, with Löwdin's projections of the states", "program": "our DFT code", "known_error": "In our tests on 61 crystals, our DFT code and VASP agreed within 0.05 eV on a centre and 1 point on a share nine times in ten, but another choice of orbitals often changes a share by 10 to 60% of itself, and typically moves a centre by 0.1 eV, or by 0.3 for an early metal's d and 0.7 for a metal's p."}, "notes": ["Our DFT code projects the states on free atoms' orbitals, made orthogonal by Löwdin's method, and our own script averages over energy, so counts and shares are approximate.", "A shell's centre is the mean energy of the middle 80% of its filled states, over all its element's atoms, and its marks are the means around their 10% and 90% points. Its count includes its share of the bonds, so a formally empty shell has one too.", "Energies are from the Fermi level, and states are counted down to −12 eV, or −17 for La 5d, Ga 4s and Ga 4p. A shell may have gaps between its marks, so its centre is a mean and needn't be a level. Weight in a distant band can pull a mark far out, and the centre too.", "Densities of states are of both spins, and are converged to about 5%, except beside narrow peaks and in dips. Those at the Fermi level are averaged over about 0.1 eV, so beside a steep edge they take in its tail.", "The rest of the states lies in shells that aren't named, such as most elements' outer s, or in no orbital, as between the atoms. Most metals' empty p shells aren't projected on, so their neighbours' counts and shares take in part of that weight.", "The d shell of La is wide enough to take in part of the neighbours' states, so its weight in the filled states and at the Fermi level can be too high.", "The f shell of La is empty in the free atom, so its count is mixed in from other states, and its weight in the filled states and at the Fermi level depends much on the projection."], "values": {"filled_shells": {"La 5d": {"electrons_per_atom": 2.1, "centre_eV": -2.39, "lower_mark_eV": -6.5, "upper_mark_eV": -0.4}, "La 4f": {"electrons_per_atom": 0.2, "centre_eV": -1.68, "lower_mark_eV": -5.3, "upper_mark_eV": -0.3}, "Ag 4d": {"electrons_per_atom": 9.7, "centre_eV": -5.38, "lower_mark_eV": -5.9, "upper_mark_eV": -4.8}, "Ga 4s": {"electrons_per_atom": 1.2, "centre_eV": -6.42, "lower_mark_eV": -8.0, "upper_mark_eV": -3.1}, "Ga 4p": {"electrons_per_atom": 2.2, "centre_eV": -2.2, "lower_mark_eV": -5.8, "upper_mark_eV": -0.7}}, "states_at_the_fermi_level_per_eV_per_atom": 0.54, "mean_states_per_eV_per_atom_in_ranges_from_the_fermi_level": {"−1.5 to 0 eV": 0.56, "−0.3 to 0 eV": 0.4, "0 to 0.3 eV": 0.84, "0 to 1.5 eV": 0.66}, "shares_at_the_fermi_level_percent": {"La 5d": 58, "Ga 4p": 23, "La 4f": 4, "Ga 4s": 2, "Ag 4d": 2, "the rest": 10}, "states_at_the_fermi_level_per_eV_per_atom_of_its_element": {"La 5d": 0.94, "La 4f": 0.073, "Ag 4d": 0.053, "Ga 4s": 0.027, "Ga 4p": 0.28}}, "structure": {"cell": {"a": 11.266, "b": 4.642, "c": 8.784, "beta": 111.32}, "sites": [["La", "2a", 0, 0, 0], ["La", "4i", 0.3278, 0, 0.3419], ["Ag", "4i", 0.3995, 0, 0.7304], ["Ga", "4i", 0.0275, 0, 0.3665], ["Ga", "4i", 0.2579, 0, 0.9236]], "relaxed_in": "r²SCAN", "starting_structure": "a calculated one from the Alexandria database"}, "ground_state": {"method": "r²SCAN", "program": "our DFT code", "energy_above_hull_meV_per_atom": 42, "magnetic_order": "none"}, "notes_on_the_results": {"notes": ["Within 1.5 eV of the Fermi level the density of states, per eV and atom and averaged over about 0.1 eV, is highest (1.11) at the upper end of that range. Within 1.5 eV of the Fermi level it is lowest (0.22) at −0.40 eV."]}, "run_times": {"this_property": ["Our DFT code, r²SCAN single point with density of states (9 atoms, 405 k-points, 2,048-point k-mesh for the density of states): 52 s on 16 vCPUs (AMD EPYC)."]}}